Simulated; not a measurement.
{"material": "amorphous SiO₂/largely crystalline HfO₂ with an oxide layer of 75% Gd and 25% Ge", "family": "dipole layers between amorphous silica and largely crystalline hafnia", "design": {"dopant": "Ge", "codopant": "Gd", "share": 75}, "added_cations_1e14_per_cm2": {"Gd": 5.44, "Ge": 1.81}, "method": "Learned potentials made this structure. NEP89 quenched the two films, and PET-MAD relaxed them, and then, with every mass set to 25 u, melted the middle of the stack at 5000 K, held it at 3200 K for 4.5 ps, cooled it to 1400 K in 9 ps and then to 100 K, and relaxed it. r²SCAN in VASP at 420 eV (PAW, Γ point, dipole correction) then relaxed it for up to 12 steps, towards 0.12 eV/Å. Atoms tagged 0 stayed where the potentials put them, and those tagged 2 moved as one body. A threshold shift is the vacuum step of a blank, which is the same stack with a layer of HfO₂, less this stack's. The learned potential is poor for open 4f shells, so it melted Y in place of Gd, and only the DFT relaxation tells the two apart. There Gd is trivalent, with its 4f electrons held in the core, so their levels are left out of the gap. Our DFT code has no PAW file of Eu, Gd or Yb with 4f in the core, so VASP calculated these cells. The undoped ones are our DFT code's.", "check_against_measurements": {"summary": "This method missed its check against measured shifts twice. At first, against the stack with no layer, only three of La, Al, Y, Mg and Sc had the right sign, where four were asked. The blank was brought in after that, and Ti, Ta, Sr and three lanthanides were tried, the last with Y standing in for them in the melt. Differences between layers were then 0.32 V off (root mean square), where 0.25 was allowed and predicting no change gives 0.44. Against the blank, ten of the 11 shifts were too negative, and two of the three measured as positive weren't reproduced. The most negative shift was about twice the largest reported for it, and for the four new elements with negative measured shifts, differences were no better than predicting none. So the check supports a large change's direction, and not its size. Most measured doses are unknown, and two values are inferred from abstracts. The other elements, and the gap, thickness and energy, are unchecked.", "properties": {"threshold shift": {"bar": "missed, with differences between layers 0.32 V off, where 0.25 was allowed and predicting no change gives 0.44, and two of three measured positive shifts not reproduced", "least_change_taken_as_resolved": "0.75 V"}}}, "limits": "There is no silicon channel, gate metal or fixed charge, and the layer was put at the interface by hand. The potentials have no explicit long-range electrostatics. PET-MAD's energies favour large dipoles more than r²SCAN's do, so it probably exaggerates differences between layers. The slab's free faces can set its gap. The melt's height is fixed by an assumed volume for each oxide, which the added thickness mostly repeats.", "zero_of_the_shifts": "The blank only adds HfO₂ to HfO₂, which should shift nothing, yet its vacuum step lies 0.26 ± 0.05 V from that of the stack with no layer, for an unknown cause. So the zero of these shifts is unsure by about that much, and those from the blank were mostly more negative than the measured ones.", "cells": 127, "threshold_shift_V": {"mean": -0.382, "standard_error": 0.074}, "added_thickness_angstrom": {"mean": 2.639, "standard_error": 0.022}, "slab_gap_r2SCAN_plus_HSE06_opening_eV": {"mean": 4.925, "standard_error": 0.045}, "energy_per_cation_from_crystalline_oxide_eV": {"mean": -0.083, "standard_error": 0.029}, "single_cells_shifts_V": [-0.14, -1.01, -0.34, -1.17, 0.02, 1.04, -0.94, -0.02, -0.24, -2.03, -0.18, -0.03, -1.78, -1.11, 0.3, -0.06, -0.9, -1.45, -0.16, 1.17, -0.17, 0.53, -0.55, -0.59, -0.07, 0.33, -0.52, 0.22, -0.73, -0.69, 0.99, -0.14, -1.08, -1.13, 1.46, 0.08, -0.55, -0.79, -0.99, -1.53, -0.78, -0.25, 0.41, -1.04, -0.54, 1.44, 1.65, 1.01, 1.19, -1.41, -0.32, -0.1, -0.96, 0.12, 0.36, -0.47, -0.86, 0.71, 0.27, -0.54, -0.88, 0.32, -1.04, -1.02, -0.74, -1.08, -0.69, -1.39, 0.19, -1.32, -1.41, 0.69, 0.67, -0.26, -0.14, -0.03, -1.46, -2.1, -1.58, -0.87, -1.32, 0.01, -0.99, -1.13, -0.5, -0.18, 0.2, -0.13, -0.22, 1.69, -0.96, -0.11, 1.38, -1.69, -1.14, -0.5, -1.25, 0.09, -0.68, -1.02, 0.85, -0.2, -0.67, 0.87, 0.01, 0.58, 0.22, 1.25, -0.88, -1.49, -1.97, -0.88, -0.69, -0.43, -0.8, -0.25, -0.62, -0.93, -1.07, -1.25, -0.08, 0.51, -0.26, -0.61, -0.97, 0.52, -1.7], "report": "Means over 127 cells, each ± its standard error. Learned potentials melted, quenched and relaxed them, and r²SCAN relaxed their middles further.\nLeft out: 1 because the gap was under 0.2 eV.\nThreshold shift from the blank: −0.38 ± 0.07 V. Single cells scatter by 0.83 V, with quartiles of −0.99, −0.50 and +0.09 V.\nThat is a dipole of −0.14 ± 0.03 D for each added cation, counted positive where the hafnia's side is positive.\nFrom the stack with no layer, the shift would be −0.12 ± 0.08 V. The check against measurements didn't settle which zero is better.\nFormal ionic charges on the same atoms, with no electronic screening, would give −0.55 ± 0.31 V from the blank.\nMeasured with Gd alone, in other stacks: about −0.35 V from a cap of unknown dose, though +0.11 V without the gate's silicon overlayer (Caraveo-Frescas et al., Applied Physics Letters, 2012).\nNo measured shift was compared for Ge.\nGd: effective coordination number 5.2, with Gd–O bonds of 2.29 Å. Of its oxygens, 42% also bind Si and 57% Hf. Its depths have a standard deviation of 2.0 Å.\nGe: effective coordination number 4.1, with Ge–O bonds of 1.78 Å. Of its oxygens, 26% also bind Si and 51% Hf. Its depths have a standard deviation of 1.8 Å.\nAgainst the stack with no layer, Si–O–Si bridges change by −2.1 ± 0.2 a cell, and oxygens on just one Si by +4.3 ± 0.4. Against the blank, whose HfO₂ itself opens about two bridges, they change by −0.1 ± 0.2 and +0.2 ± 0.3.\nThickness added to the stack with no layer: +2.64 ± 0.02 Å. The melt was held 2.72 Å taller, by an assumed 37.4 Å³ for each added cation with its oxygen, so this thickness mostly repeats an input.\nGap of the whole slab: 4.93 ± 0.05 eV, against 5.10 in the blank. It is r²SCAN's mean of 3.88 eV, plus the 1.05 eV that HSE06 adds in 4 of the cells.\nIn r²SCAN the highest filled state lies 93% on O, with 26% in the two unmelted outer layers. In r²SCAN the lowest empty state lies 50% on Hf, 26% on O, 13% on Gd, 8% on Ge, with 43% in the two unmelted outer layers. A state's shares are of its weight inside VASP's PAW spheres, and another division would give other shares.\nEnergy to take in a cation from Gd₂O₃ (space group 206, relaxed in r²SCAN in VASP) and GeO₂ (space group 136, relaxed in r²SCAN in VASP): −0.08 ± 0.03 eV. It includes what the fast quench leaves in the glass.\nThe learned potential is poor for open 4f shells, so it melted Y in place of Gd, and only the DFT relaxation tells the two apart. The undoped ones are our DFT code's.\nr²SCAN's root mean square force on the melted atoms was 0.29 eV/Å before it relaxed them. The largest force left in a cell has a median of 0.18 eV/Å, and is at most 2.28.", "run_times": ["melt and quench of 2 cells with the learned potential PET-MAD, 64 runs (165 atoms): 3,140 to 6,475 s each on 4 vCPUs (AMD EPYC, Intel Xeon).", "r²SCAN relaxation in VASP, 128 runs (165 atoms): 1,196 to 7,557 s each on 16 vCPUs (AMD EPYC, Intel Xeon).", "HSE06 single point in VASP, 4 runs (165 atoms): 1,632 to 2,377 s each on 16 vCPUs (AMD EPYC)."]}